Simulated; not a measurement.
{"formula": "Bi3AuS5", "space_group": "C2/m", "property": "spin–orbit splittings at the band edges", "method": {"name": "r²SCAN with spin–orbit coupling", "program": "dft", "known_error": "In our tests on 11 semiconductors with no atom heavier than tellurium, r²SCAN's split-off energies were typically 5% under the measured ones (in Carrier and Wei, arXiv:cond-mat/0403409), while its gaps are usually too narrow, and its spin splittings have had only one test against measurement (Sakano et al., arXiv:1205.3005)."}, "notes": ["The bands, and so the gap, were made self-consistent with spin–orbit coupling, with no atom moved.", "The remaining notes are on the crystal's structure and ground state.", "Without spin–orbit coupling, the gap in r²SCAN+rVV10 of a compound of Pb, Bi or Po can be far wider than the real one, as it is in PbTe and Bi₂Te₃.", "With spin–orbit coupling a gap in r²SCAN+rVV10 is usually too narrow, so it needn't be nearer the real one than the gap without."], "structure": {"cell": {"a": 13.878, "b": 4.046, "c": 16.172, "beta": 96.01}, "sites": [["Bi", "4i", 0.0475, 0, 0.2768], ["Bi", "4i", 0.2153, 0, 0.609], ["Bi", "4i", 0.2861, 0, 0.1059], ["Au", "2a", 0, 0, 0], ["Au", "2d", 0, 0.5, 0.5], ["S", "4i", 0.0641, 0, 0.8713], ["S", "4i", 0.1694, 0, 0.4323], ["S", "4i", 0.3252, 0, 0.758], ["S", "4i", 0.3374, 0, 0.9569], ["S", "4i", 0.4373, 0, 0.3597]], "relaxed_in": "r²SCAN+rVV10", "starting_structure": "a guess, made by putting other elements into another crystal's structure, and relaxing or resizing it with learned potentials"}, "values": {"r²SCAN_gap_without_the_coupling_eV": 0.13, "r²SCAN_gap_with_the_coupling_eV": 0.0}, "ground_state": {"method": "r²SCAN+rVV10", "program": "dft", "energy_above_hull_meV_per_atom": 45, "magnetic_order": "none"}, "notes_on_the_results": {"notes": ["With the coupling any gap is under 0.05 eV in this functional, so there are no band edges to tell of.", "HSE06 with the coupling keeps a gap, of 0.13 eV."]}, "run_times": {"this_property": ["r²SCAN single point (18 atoms, 24 k-points): 18 s on 4 vCPUs (AMD EPYC).", "r²SCAN single point (18 atoms, 90 k-points): 15 s on 16 vCPUs (AMD EPYC).", "r²SCAN single point with band energies, 2 runs (18 atoms, 54 k-points): 13 s (bands at 18 k-points) and 24 s (bands at 111 k-points) on 16 vCPUs (AMD EPYC).", "r²SCAN+SOC single point with band energies (18 atoms, 48 k-points, with a search for the band edges over many further k-points): 53 s on 16 vCPUs (AMD EPYC).", "Together these used 29 vCPU-minutes."]}}